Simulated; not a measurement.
{"formula": "Ba5Ga5As", "space_group": "P-6m2", "property": "electric field gradients and quadrupole couplings", "method": {"name": "r²SCAN", "program": "dft", "known_error": "In our tests on 74 crystals, 83 quadrupole couplings of various elements lay typically 10% from the measured ones, and within 25% four times in five, though small ones can be far off."}, "notes": ["The gradients are for atoms at rest. Vzz is the tensor's principal value of largest size. A coupling is the size of eQVzz/h, for the isotope's tabulated quadrupole moment Q (Stone, IAEA, INDC(NDS)-0833, 2021). A site's number counts its element's sites in the structure's order."], "values": {"sites": {"Ba1": {"Vzz_1e21_V_per_m2": -9.56, "asymmetry": 0.0, "isotope": "137Ba", "quadrupole_coupling_size_MHz": 54.5, "highest_NQR_line_MHz": 27.3}, "Ba2": {"Vzz_1e21_V_per_m2": -2.35, "asymmetry": 0.0, "isotope": "137Ba", "quadrupole_coupling_size_MHz": 13.4, "highest_NQR_line_MHz": 6.71}, "Ba3": {"Vzz_1e21_V_per_m2": -4.83, "asymmetry": 0.0, "isotope": "137Ba", "quadrupole_coupling_size_MHz": 27.6, "highest_NQR_line_MHz": 13.8}, "Ga1": {"Vzz_1e21_V_per_m2": -0.49, "asymmetry": 0.0, "isotope": "69Ga", "quadrupole_coupling_size_MHz": 2.02, "highest_NQR_line_MHz": 1.01}, "Ga2": {"Vzz_1e21_V_per_m2": -4.12, "asymmetry": 0.42, "isotope": "69Ga", "quadrupole_coupling_size_MHz": 17.1, "highest_NQR_line_MHz": 8.78}, "As": {"Vzz_1e21_V_per_m2": -3.04, "asymmetry": 0.0, "Vzz_axis": "along c (towards a neighbouring Ba)", "isotope": "75As", "quadrupole_coupling_size_MHz": 22.9, "highest_NQR_line_MHz": 11.4}}}, "structure": {"cell": {"a": 5.915, "c": 10.775}, "sites": [["Ba", "1a", 0, 0, 0], ["Ba", "2h", "1/3", "2/3", 0.3202], ["Ba", "2i", "2/3", "1/3", 0.2144], ["Ga", "2g", 0, 0, 0.3223], ["Ga", "3k", 0.8197, 0.1803, 0.5], ["As", "1c", "1/3", "2/3", 0]], "relaxed_in": "r²SCAN", "starting_structure": "a calculated one, made by putting other elements into a structure from the Materials Project or the Crystallography Open Database and relaxing it with the learned potential PET-OMat"}, "ground_state": {"method": "r²SCAN", "program": "dft", "energy_above_hull_meV_per_atom": 42, "magnetic_order": "none"}, "notes_on_the_results": {"notes": ["By Löwdin's projections, As's p orbital along the axis of Vzz holds 1.32 electrons, and the two across it 1.31 each on average. These counts move charge from anions to cations, so they compare only between sites with like neighbours, and to about 0.03 electron. In our tests an imbalance of under 0.2 electron followed the gradient poorly.", "At Ba1, Ba2, Ba3, Ga1 and Ga2, a coarser mesh of k-points may change the gradient by up to a quarter, or by 0.04 × 10²¹ V/m² where it is small."]}, "run_times": {"this_property": ["r²SCAN single point with electric field gradients (11 atoms, 726 k-points): 15 s on 16 vCPUs (AMD EPYC).", "r²SCAN single point with electric field gradients (11 atoms, 405 k-points): 43 s on 4 vCPUs (AMD EPYC).", "r²SCAN single point (11 atoms, 405 k-points): 47 s on 4 vCPUs (AMD EPYC).", "Together these used 10 vCPU-minutes."]}}